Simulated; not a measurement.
{"formula": "La2Ni4AgSn3", "space_group": "P-4m2", "property": "relaxed structure and formation energy", "method": {"name": "r²SCAN", "program": "dft", "known_error": "On alloys and other crystals with few anions or none in our tests, it missed measured formation enthalpies by 0.05 eV per atom and volumes by 1.5% on average. Its competing phases and elements may have used any of our builds. Put on one zero, their energies agreed within 0.13 meV per atom in nine of ten, but about one magnetic run in fifty ended in another state."}, "notes": ["A learned potential took the relaxation's first steps, and DFT finished it. No distortion of lower symmetry was looked for, except any that an order of spins or orbitals brings, so the crystal may be unstable against one.", "The values with spin–orbit coupling rest on a further run, with no atom moved. All the others leave it out.", "The hull is built from a list of measured and predicted phases of these elements, in the same method. Most of those were relaxed by a learned potential and then loosely by DFT, which in a few left the potential's cell as it was.", "In our tests the cohesive energies of 22 transition metals missed by 0.4 eV per atom on average, and a compound carries its elements' errors in proportion.", "The states at the Fermi level are averaged over about 0.1 eV.", "A label such as Ni1 counts that element's sites, in the structure's order.", "The formation energy is relative to double hcp La, ferromagnetic fcc Ni, fcc Ag and grey Sn.", "Our list of phases has no other structure of this formula, so none was compared.", "r²SCAN puts grey tin, the reference for Sn, about 0.1 eV per atom too far below white tin, the metal (against the real difference in Mehl et al., arXiv:2010.07168). So a metal's formation energy can be about 0.1 eV too high for each Sn atom, as our fit to measured intermetallics also finds, with a wide scatter. That changes its energy above the hull only where elemental Sn is a competing phase."], "structure": {"cell": {"a": 4.456, "c": 10.07}, "sites": [["La", "2g", 0, 0.5, 0.2452], ["Ni", "1a", 0, 0, 0], ["Ni", "1b", 0.5, 0.5, 0], ["Ni", "2g", 0, 0.5, 0.6283], ["Ag", "1c", 0.5, 0.5, 0.5], ["Sn", "1d", 0, 0, 0.5], ["Sn", "2g", 0, 0.5, 0.8765]], "relaxed_in": "r²SCAN", "before_relaxation": {"source": "a calculated one from the Alexandria database", "space_group": "P-4m2", "cell": {"a": 4.485, "c": 10.139}, "sites": [["La", "2g", 0, 0.5, 0.2454], ["Ni", "1a", 0, 0, 0], ["Ni", "1b", 0.5, 0.5, 0], ["Ni", "2g", 0, 0.5, 0.6302], ["Ag", "1c", 0.5, 0.5, 0.5], ["Sn", "1d", 0, 0, 0.5], ["Sn", "2g", 0, 0.5, 0.877]]}}, "values": {"formation_energy_eV_per_atom": -0.455, "energy_above_hull_meV_per_atom": 51, "cohesive_energy_eV_per_atom": 4.37, "band_gap_eV": 0.0, "states_at_fermi_level_per_eV_per_atom": 0.71, "unenhanced_sommerfeld_coefficient_mJ_per_K2_per_mol_of_atoms": 1.66, "density_g_per_cm3": 8.11, "volume_Å3_per_atom": 19.99, "magnetic_order": "none", "formation_energy_with_spin_orbit_eV_per_atom": -0.456, "band_gap_with_spin_orbit_eV": 0.0, "states_at_fermi_level_with_spin_orbit_per_eV_per_atom": 0.71, "dimensions_of_bonding": 3, "is_polar": false, "nearest_neighbours_Å": {"Ni–Sn": 2.5, "Ni–Ag": 2.58, "La–Ni": 3.33}, "neighbours": {"La": "8 Ni (4 at 3.33 and 4 at 3.40 Å), 6 Sn (4 at 3.38 and 2 at 3.40 Å) and 2 Ag at 3.40 Å [1 more Sn at 3.71 Å]", "Ni1 and Ni2": "4 Sn at 2.55 Å, 4 Ni at 3.15 Å and 4 La at 3.33 Å", "Ni3": "3 Sn (1 at 2.50 and 2 at 2.58 Å), 2 Ag at 2.58 Å and 4 La at 3.40 Å", "Ag": "4 Ni at 2.58 Å, 4 Sn at 3.15 Å and 4 La at 3.40 Å [distorted cuboctahedron]", "Sn1": "4 Ni at 2.58 Å, 4 Ag at 3.15 Å and 4 La at 3.40 Å [distorted cuboctahedron]", "Sn2": "5 Ni (1 at 2.50 and 4 at 2.55 Å) and 4 La at 3.38 Å [1 more La at 3.71 Å]"}, "lowest_mixture_of_other_formulas": [{"formula": "LaNi2Sn2", "space_group": "P2_1/m", "share_of_atoms": 0.5, "formation_energy_eV_per_atom": -0.578, "structure_is_from": "OQMD"}, {"formula": "LaAgSn", "space_group": "P6_3mc", "share_of_atoms": 0.3, "formation_energy_eV_per_atom": -0.722, "structure_is_by_analogy": true}, {"formula": "Ni", "share_of_atoms": 0.2}], "energy_above_that_mixture_meV_per_atom": 51}, "notes_on_the_results": {"notes": ["No lower state came from starting with parallel or opposed spins."]}, "run_times": {"relaxation_and_ground_state": ["The learned potential PET-OMat, first guess at the structure, which DFT may not use (10 atoms): 11 s on 4 vCPUs (AMD EPYC).", "r²SCAN single point, 9 runs (10 atoms): from 14 s (196 k-points, light settings) to 34 s (432 k-points) on 4 vCPUs (AMD EPYC), summing to 3.5 min.", "r²SCAN single point, 3 runs (20 atoms, spin-polarised, light settings): from 29 s (98 k-points) to 93 s (128 k-points) on 16 vCPUs (AMD EPYC), summing to 2.6 min.", "r²SCAN relaxation (10 atoms, 196 k-points, 5 steps): 14 s on 16 vCPUs (AMD EPYC).", "r²SCAN single point with band energies (10 atoms, 256 k-points, bands at 115 k-points): 18 s on 16 vCPUs (AMD EPYC).", "r²SCAN single point with density of states (10 atoms, 147 k-points, 1,176-point k-mesh for the density of states): 12 s on 16 vCPUs (AMD EPYC).", "r²SCAN+SOC single point with density of states (10 atoms, 147 k-points, 1,176-point k-mesh for the density of states): 43 s on 16 vCPUs (AMD EPYC).", "Together these used 79 vCPU-minutes."]}}